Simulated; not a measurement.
{"formula": "Ni2Pt", "space_group": "Cmcm", "property": "band gap", "method": {"name": "HSE06, without phonons or spin–orbit coupling", "program": "dft", "known_error": "In our tests HSE06 closed several narrow gaps, of up to 0.3 eV, and an optical one of 0.75 eV. A zero can also be false where the real crystal has a lower symmetry."}, "notes": ["The remaining notes are on the crystal's structure and ground state.", "r²SCAN can give a metal moments that are too large, or that the real one lacks, and can choose the wrong order."], "caution": "The crystal's structure or ground state is in some doubt; see the notes after the results.", "values": {"band_gap_eV": 0.0}, "structure": {"cell": {"a": 7.707, "b": 4.457, "c": 4.312}, "sites": [["Ni", "8g", 0.1692, 0.1768, 0.25], ["Pt", "4c", 0, 0.6863, 0.25]], "relaxed_in": "r²SCAN", "starting_structure": "a calculated one from the Alexandria database"}, "ground_state": {"method": "r²SCAN", "program": "dft", "energy_above_hull_meV_per_atom": 60, "band_gap_eV": 0.0, "band_gap_with_spin_orbit_eV": 0.0, "magnetic_order": "ferromagnetic"}, "notes_on_the_results": {"notes": ["Neither spin has a gap at the Fermi level in HSE06.", "The remaining notes are on the crystal's structure and ground state.", "Another structure of this formula, one from Alexandria in space group Cmcm too but with its atoms arranged differently, lies 53 meV per atom below the crystal."]}, "run_times": {"this_property": ["HSE06 single point with band energies (6 atoms, 216 k-points, bands at 12 k-points, spin-polarised): 64 s on 16 vCPUs (Intel Xeon).", "HSE06 single point (6 atoms, 216 k-points, spin-polarised): 49 s on 16 vCPUs (Intel Xeon).", "Together these used 30 vCPU-minutes."]}}